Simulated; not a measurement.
{"formula": "BaGa2SiO6", "space_group": "C2/c", "property": "band gap under pressure", "method": {"name": "r²SCAN, from cells of slightly less and more volume with the shape and atoms relaxed, at 0 K", "program": "dft", "known_error": "In our tests of r²SCAN on nine mostly stiff crystals without moments, the gap's dE/d ln V was on average 1.0 eV from the measured one and its dE/dP 7 meV per GPa, though a soft crystal's error per GPa can be many times that."}, "notes": ["The remaining notes are on the crystal's structure and ground state.", "The gap in r²SCAN is typically 20 to 30% too narrow, by our tests."], "caution": "Some of these results are doubtful; see the notes after them.", "values": {"gap_slope_with_pressure_meV_per_GPa": 16.7, "gap_slope_with_log_volume_eV": -1.2, "least_direct_gap_slope_with_log_volume_eV": -1.66, "hydrostatic_bulk_modulus_GPa": 71.9}, "structure": {"cell": {"a": 11.17, "b": 9.507, "c": 6.529, "beta": 122.03}, "sites": [["Ba", "4e", 0, 0.1897, 0.25], ["Ga", "8f", 0.2061, 0.44, 0.1369], ["Si", "4e", 0, 0.8074, 0.25], ["O", "8f", 0.0979, 0.2829, 0.9912], ["O", "8f", 0.1001, 0.0936, 0.6992], ["O", "8f", 0.1808, 0.4384, 0.3984]], "relaxed_in": "r²SCAN", "starting_structure": "a calculated one from the Alexandria database"}, "ground_state": {"method": "r²SCAN", "program": "dft", "energy_above_hull_meV_per_atom": 75, "band_gap_eV": 3.58, "magnetic_order": "none"}, "notes_on_the_results": {"notes": ["With 2% less and more volume (steps of 0.02 in ln V), and the shape and atoms relaxed, the pressure changes by +1.54 and −1.34 GPa, which is a bulk modulus of 71.9 GPa. Each 1% of volume changes a by 0.38%, b by 0.45% and c by 0.15%, and the angles too.", "The r²SCAN gap changes by +24 meV when squeezed and by −24 meV when stretched, so dE/d ln V is −1.20 eV and dE/dP is 16.7 meV per GPa.", "The least direct gap changes by +32 meV when squeezed and by −34 meV when stretched, so its dE/d ln V is −1.66 eV and its dE/dP is 23.1 meV per GPa.", "Its elastic constants didn't settle whether the structure is mechanically stable, and these results are for it with its symmetry kept."]}, "run_times": {"this_property": ["r²SCAN relaxation in a fixed cell, 9 runs (20 atoms, 150 k-points): from 16 s (2 steps) to 28 s (5 steps) on 16 vCPUs (AMD EPYC), summing to 3.3 min.", "r²SCAN single point with band energies, 3 runs (20 atoms, 32 k-points, bands at 60 k-points): 9 to 11 s each on 16 vCPUs (AMD EPYC), summing to 30 s.", "Together these used 61 vCPU-minutes."]}}